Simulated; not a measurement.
{"formula": "Ta3Si", "space_group": "P4_2/n", "property": "surface energy and work function", "of": {"face": "(1 1 0)", "termination": "Ta, with Ta at 0.20 Å and TaSi at 0.51 Å beneath it as cut"}, "method": {"name": "r²SCAN on a slab", "program": "dft", "known_error": "In our r²SCAN tests, work functions were 0.2 eV too low on average and up to 0.7 (37 faces of 16 crystals), and five elements' mean surface energies within 21% of measurement; compounds' are untested."}, "notes": ["The surface stress is rough: in our test on one face of a metal, it went from 0.8 to 1.9 N/m with the mesh and the thickness.", "The cut breaks 37.5 Ta–Ta (2.86 to 3.61 Å) and 16.1 Ta–Si (2.58 to 2.82 Å) bonds per nm², for the two new faces together.", "The slab is bare and stoichiometric. A learned potential (PET-OMat) chose its cut and starting positions, from which r²SCAN relaxed it. A reconstruction may have been missed, and no other thickness was tried.", "The values leave out spin–orbit coupling."], "caution": "The crystal's structure or ground state is in some doubt; see the notes after the results.", "structure": {"origin_choice": 2, "cell": {"a": 10.168, "c": 5.194}, "sites": [["Ta", "8g", 0.0364, 0.563, 0.2357], ["Ta", "8g", 0.104, 0.2312, 0.0244], ["Ta", "8g", 0.1495, 0.6641, 0.7188], ["Si", "8g", 0.045, 0.2194, 0.5308]], "relaxed_in": "r²SCAN", "starting_structure": "a calculated one from the Materials Project", "slab": {"atoms": 64, "thickness_A": 14.4, "surface_cell": {"a": 5.19, "b": 14.38, "gamma": 90.0}}}, "values": {"surface_energy_J_per_m2": 2.43, "work_function_eV": 3.75, "tensile_surface_stress_averaged_over_directions_N_per_m": 0.7, "outer_atoms_move_out_from_slab_middle_A": {"Ta": -0.26}}, "ground_state": {"method": "r²SCAN", "program": "dft", "energy_above_hull_meV_per_atom": 0, "magnetic_order": "none"}, "notes_on_the_results": {"notes": ["The remaining notes are on the crystal's structure and ground state.", "Learned potentials relaxed some other structures of this formula and put them higher, and DFT didn't calculate them, so one may still be lower."]}, "run_times": {"this_property": ["The learned potential PET-OMat, first guess at the structure, which DFT may not use (32 atoms): 7 s on 4 vCPUs (Intel Xeon).", "The learned potential PET-OMat, screening and relaxations of candidate slabs, 4 runs: from 39 s (at most 112 atoms, 1 face) to 3.0 min (at most 112 atoms, 8 faces) on 16 vCPUs, summing to 7.2 min.", "r²SCAN relaxation in a fixed cell, 4 runs (64 atoms, cell with vacuum, 6 steps): from 53 s (21 k-points) to 2.6 min (28 k-points) on 16 vCPUs (AMD EPYC), summing to 5.8 min.", "r²SCAN single point, 7 runs: from 44 s (32 atoms, 468 k-points) to 2.5 min (64 atoms, 66 k-points, cell with vacuum) on 16 vCPUs (AMD EPYC), summing to 9.7 min.", "Together these used 6.0 vCPU-hours.", "These runs were for 4 cuts of its faces together."]}}